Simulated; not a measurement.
{"formula": "Cs2Ce2PaS6", "space_group": "C2/m", "property": "band gap", "method": {"name": "HSE06, without phonons or spin–orbit coupling", "program": "dft", "known_error": "We have no test on such magnets, and in our tests on four magnetic dioxides of actinides HSE06 missed the measured gap by 0.3 eV on average."}, "notes": ["The least direct gap is taken within one spin.", "Spin–orbit coupling, which is left out, splits a partly filled f shell, and may change this gap markedly.", "Coordinates of k are in the reciprocal axes of the conventional cell.", "The remaining notes are on the crystal's structure and ground state.", "Few compounds of Pa have been made, so a missing competing phase is likelier than usual.", "r²SCAN leaves the 4f electron of trivalent Ce at the Fermi level, which can make an insulator a metal. A partly filled 4f shell has several states in r²SCAN, and a calculation can end in one that is up to 0.1 eV per atom above the lowest.", "A partly filled 5f shell has several states in r²SCAN, and a calculation can end in one that is up to 0.1 eV per atom above the lowest, with another gap and another ranking of the magnetic orders.", "r²SCAN puts the filled 5f levels of protactinium too high and the empty ones too low, so the real gap may be much wider than r²SCAN's.", "r²SCAN+rVV10 can choose the wrong magnetic order, or give one to a crystal that really has none."], "caution": "The crystal's structure or ground state is in some doubt; see the notes after the results.", "values": {"band_gap_eV": 1.95, "gap_type": "indirect, but nearly direct", "valence_top_at": "Γ", "conduction_bottom_at": "zone-boundary point k = (0, 1, 0)", "least_direct_gap_eV": 1.97, "least_direct_gap_at": "zone-boundary point k = (0, 1, 0)", "band_gap_with_spin_orbit_eV": null}, "structure": {"cell": {"a": 7.258, "b": 12.505, "c": 8.497, "beta": 106.83}, "sites": [["Cs", "4g", 0, 0.1698, 0], ["Ce", "4h", 0, 0.3341, 0.5], ["Pa", "2c", 0, 0, 0.5], ["S", "4i", 0.2567, 0, 0.3186], ["S", "8j", 0.2211, 0.1614, 0.681]], "relaxed_in": "r²SCAN+rVV10", "starting_structure": "a calculated one from the Alexandria database"}, "ground_state": {"method": "r²SCAN+rVV10", "program": "dft", "energy_above_hull_meV_per_atom": 26, "band_gap_eV": 0.59, "band_gap_with_spin_orbit_eV": 0.42, "magnetic_order": "ferromagnetic", "kind_of_order_is_decided_in_this_method": false}, "notes_on_the_results": {"notes": ["Both edges belong to the majority spin.", "HSE06 with spin–orbit coupling isn't set up here for magnets. The change that the coupling makes in r²SCAN+rVV10 would leave a gap of 1.78 eV, but what it does to this partly filled shell there needn't hold in HSE06.", "The remaining notes are on the crystal's structure and ground state.", "The ground state's moments on protactinium are the spins alone, without the orbital moments that spin–orbit coupling brings. The real moments on protactinium, and their order, may be quite different, or they may vanish.", "The magnetic order is undecided, since the lowest states are too close to rank with confidence.", "The magnetic order is in doubt, since the runs that ranked the orders may have filled the orbitals differently."]}, "run_times": {"this_property": ["HSE06 single point with band energies, 2 runs (11 atoms, 3×3×3 k-mesh, bands at 7 k-points, spin-polarised): 5.0 to 7.7 min each on 16 vCPUs (Intel Xeon).", "PBEsol+U single point, 2 runs (11 atoms, 8 k-points, spin-polarised): 24 s to 3.7 min each on 4 vCPUs (Intel Xeon).", "PBEsol+U search for the lowest filling of the orbitals (11 atoms, 8 k-points, spin-polarised, light settings): 78 s on 4 vCPUs (Intel Xeon).", "Together these used 3.8 vCPU-hours."]}}